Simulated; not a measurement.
{"formula": "Ba3InBi", "space_group": "C2/m", "property": "relaxed structure and formation energy", "method": {"name": "r²SCAN+rVV10", "program": "dft"}, "notes": ["A learned potential took the relaxation's first steps, and DFT finished it. No distortion of lower symmetry was looked for, except any that an order of spins or orbitals brings, so the crystal may be unstable against one.", "The values with spin–orbit coupling rest on a further run, with no atom moved. All the others leave it out.", "The hull is built from a list of measured and predicted phases of these elements, in the same method. Most of those were relaxed by a learned potential and then loosely by DFT, which in a few left the potential's cell as it was.", "Without spin–orbit coupling, which lowers free atoms of Tl, Pb, Bi and Po, the cohesive energy is too high.", "The states at the Fermi level are averaged over about 0.1 eV.", "A label such as Ba1 counts that element's sites, in the structure's order.", "The formation energy is relative to bcc Ba, fcc In and rhombohedral Bi.", "Our list of phases has no other structure of this formula, so none was compared."], "structure": {"cell": {"a": 12.726, "b": 5.427, "c": 12.291, "beta": 98.31}, "sites": [["Ba", "4i", 0.0966, 0, 0.3959], ["Ba", "4i", 0.2602, 0, 0.7275], ["Ba", "4i", 0.4021, 0, 0.0984], ["In", "4i", 0.4082, 0, 0.4109], ["Bi", "4i", 0.123, 0, 0.1114]], "relaxed_in": "r²SCAN+rVV10", "before_relaxation": {"source": "a calculated one from the Alexandria database", "space_group": "C2/m", "cell": {"a": 12.95, "b": 5.533, "c": 12.484, "beta": 101}, "sites": [["Ba", "4i", 0.0937, 0, 0.3977], ["Ba", "4i", 0.2608, 0, 0.7293], ["Ba", "4i", 0.4013, 0, 0.0997], ["In", "4i", 0.4042, 0, 0.406], ["Bi", "4i", 0.1195, 0, 0.1091]]}}, "values": {"formation_energy_eV_per_atom": -0.74, "energy_above_hull_meV_per_atom": 123, "cohesive_energy_eV_per_atom": 3.11, "band_gap_eV": 0.0, "states_at_fermi_level_per_eV_per_atom": 0.84, "unenhanced_sommerfeld_coefficient_mJ_per_K2_per_mol_of_atoms": 1.97, "density_g_per_cm3": 5.82, "volume_Å3_per_atom": 42.0, "magnetic_order": "none", "formation_energy_with_spin_orbit_eV_per_atom": -0.739, "band_gap_with_spin_orbit_eV": 0.0, "states_at_fermi_level_with_spin_orbit_per_eV_per_atom": 0.83, "dimensions_of_bonding": 3, "is_polar": false, "nearest_neighbours_Å": {"In–In": 2.96, "Ba–Bi": 3.56}, "neighbours": {"Ba1": "1 Bi at 3.56 Å, 5 In (2 at 3.61, 2 at 3.64 and 1 at 3.94 Å) and 5 Ba (3 at 3.71 to 3.80 and 2 at 4.30 to 4.57 Å)", "Ba2": "2 Bi at 3.56 Å, 8 Ba (2 at 3.71 and 6 at 4.18 to 4.65 Å) and 2 In at 3.71 Å [1 more In at 4.56 Å]", "Ba3": "5 Bi (1 at 3.58, 2 at 3.73 and 2 at 3.89 Å), 4 Ba (1 at 3.71, 2 at 4.18 and 1 at 4.52 Å) and 1 In at 3.83 Å", "In": "1 In at 2.96 Å and 8 Ba at 3.61 to 3.94 Å", "Bi": "8 Ba at 3.56 to 3.89 Å and 1 Bi at 3.85 Å"}, "lowest_mixture_of_other_formulas": [{"formula": "Ba5Bi3", "space_group": "P6_3/mcm", "share_of_atoms": 0.533, "formation_energy_eV_per_atom": -1.155, "structure_is_from": "the Materials Project"}, {"formula": "BaIn", "space_group": "Cmcm", "share_of_atoms": 0.314, "formation_energy_eV_per_atom": -0.594, "structure_is_from": "the Materials Project"}, {"formula": "Ba28In11", "space_group": "Imm2", "share_of_atoms": 0.153, "formation_energy_eV_per_atom": -0.398, "structure_is_by_analogy": true}], "energy_above_that_mixture_meV_per_atom": 123}, "notes_on_the_results": {"notes": ["No moments survive from a start with parallel spins."], "on_the_method": {"known_error": "On compounds with a large volume per atom in our tests, it missed measured formation enthalpies by 0.06 eV per atom and volumes by 1.7% on average. Its competing phases and elements may have used any of our builds. Put on one zero, their energies agreed within 0.13 meV per atom in nine of ten, but about one magnetic run in fifty ended in another state."}}, "run_times": {"relaxation_and_ground_state": ["The learned potential PET-MAD, first guess at the structure, which DFT may not use (10 atoms): 11 s on 4 vCPUs (Intel Xeon).", "r²SCAN+rVV10 single point (10 atoms, 24 k-points, spin-polarised): 51 s on 4 vCPUs (Intel Xeon).", "r²SCAN+rVV10 single point, 2 runs (10 atoms, 96 k-points, light settings): 7 s and 10 s (spin-polarised) on 16 vCPUs (Intel Xeon).", "r²SCAN+rVV10 relaxation, 2 runs (10 atoms): 12 s (243 k-points, 2 steps) and 20 s (96 k-points, 8 steps) on 16 vCPUs (AMD EPYC).", "r²SCAN+rVV10 single point with band energies (10 atoms, 120 k-points, bands at 183 k-points): 17 s on 16 vCPUs (AMD EPYC).", "r²SCAN+rVV10 single point with density of states (10 atoms, 60 k-points, 480-point k-mesh for the density of states): 18 s on 16 vCPUs (Intel Xeon).", "r²SCAN+rVV10+SOC single point with density of states (10 atoms, 60 k-points, 480-point k-mesh for the density of states): 35 s on 16 vCPUs (AMD EPYC).", "Together these used 36 vCPU-minutes."]}}